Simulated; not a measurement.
{"formula": "GaAmTeO6", "space_group": "P-31c", "property": "effective masses", "method": {"name": "r²SCAN without spin–orbit coupling or phonons, as the bare bands' conductivity masses, averaged over each edge's carriers at 300 K", "program": "The DFT code and BoltzTraP2 26.3.1"}, "notes": ["A carrier's mass is the harmonic mean over directions.", "The distance to the next band is the least at one k-point, among the states within 0.1 eV of the edge.", "The masses are averaged over magnetic domains.", "A density-of-states mass is that of one band with both spins which would hold as many carriers.", "The moments are held in their order, which a real crystal may have lost at 300 K. Another order, even of nearly the same energy, can halve or double a heavy mass.", "In reality an actinide's 5f bands are much changed by spin–orbit coupling and by correlation, which are left out, so the figures for any edge that is made of them are only a rough guide.", "Coordinates of k are in the reciprocal axes of the conventional cell.", "The remaining notes are on the crystal's structure and ground state.", "Nearly all the compounds of Am from which the hull is built are copies of like elements' compounds, so a missing competing phase is likelier than usual.", "A partly filled 5f shell has several states in r²SCAN, and a calculation can end in one that is up to 0.1 eV per atom above the lowest, with another gap and another ranking of the magnetic orders. In our tests against measurement, r²SCAN bound trivalent americium too weakly, by about 0.8 eV for each Am atom, and tetravalent by 0.4. So it can make americium divalent where it really isn't.", "The ground state's moments on americium are the spins alone, without the orbital moments that spin–orbit coupling brings. In trivalent americium, the usual kind, the orbital moment cancels the spin, so americium may really have no moment.", "r²SCAN puts the filled 5f levels of americium too high and the empty ones too low, so the real gap may be much wider than r²SCAN's, as it was by 1.5 to 2 eV in our tests of three dioxides.", "With spin–orbit coupling a gap in r²SCAN is usually too narrow, so it needn't be nearer the real one than the gap without.", "r²SCAN can choose the wrong magnetic order, or give one to a crystal that really has none."], "caution": "Some of these results are doubtful; see the notes after them.", "values": {"electron_mass_mₑ": 14, "electron_masses_by_direction_mₑ": {"in the ab plane": 15, "along c": 12}, "electron_density_of_states_mass_mₑ": 7.8, "effective_density_of_conduction_states_at_300_K_per_cm3": 5.4e+20, "conduction_bottom_at": "near k = (0.17, 0.17, 0.27)", "distance_to_the_next_conduction_band_of_its_spin_eV": 0.0, "distance_to_the_conduction_bottom_of_the_other_spin_eV": 1.27, "hole_mass_mₑ": 8.3, "hole_masses_by_direction_mₑ": {"in the ab plane": 10, "along c": 6.2}, "hole_density_of_states_mass_mₑ": 11, "effective_density_of_valence_states_at_300_K_per_cm3": 9.2e+20, "valence_top_at": "M", "distance_to_the_next_valence_band_of_its_spin_eV": 0.0, "distance_to_the_valence_top_of_the_other_spin_eV": 2.13}, "structure": {"cell": {"a": 5.135, "c": 10.201}, "sites": [["Ga", "2c", "1/3", "2/3", 0.25], ["Am", "2b", 0, 0, 0], ["Te", "2d", "2/3", "1/3", 0.25], ["O", "12i", 0.008, 0.3724, 0.6438]], "relaxed_in": "r²SCAN", "starting_structure": "a guess, made by putting other elements into another crystal's structure, with its cell estimated from like compounds, by learned potentials and a fit to DFT's volumes"}, "ground_state": {"method": "r²SCAN", "program": "dft", "energy_above_hull_meV_per_atom": 0, "magnetic_order": "ferromagnetic", "kind_of_order_is_decided_in_this_method": false}, "notes_on_the_results": {"notes": ["HSE06 puts the valence top near k = (0.51, −0.22, 0.39), so the holes' masses may differ from these.", "The gap of these bands, 0.61 eV, is well under HSE06's, 3.21, so their edges may be other states than the real ones, or have other shapes.", "The remaining notes are on the crystal's structure and ground state.", "The magnetic order is undecided, since the lowest states are too close to rank with confidence.", "A distortion to a lower symmetry strains the crystal by up to 1.0% and shifts atoms by up to 0.02 Å, which is averaged out in the structure that is given."], "on_the_method": {"known_error": "We have no test on magnets or on bands as narrow as its electrons' and holes', whose masses depend strongly on the functional, and whose real carriers often hop as small polarons."}}, "run_times": {"this_property": ["r²SCAN single point with band energies, 6 runs (18 atoms, 180 k-points, spin-polarised): from 49 s to 2.3 min (both of those: bands at 320 k-points) on 16 vCPUs, summing to 8.3 min.", "BoltzTraP2, band interpolation and Boltzmann transport (18 atoms, 8 bands, 377 irreducible k-points): 7 s on 4 vCPUs (Intel Xeon).", "Together these used 2.2 vCPU-hours."]}}